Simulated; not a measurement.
{"formula": "CaWO4", "space_group": "I4_1/a", "property": "the gap in a hybrid whose exact exchange follows the crystal's screening at every distance", "method": {"name": "a range-separated dielectric-dependent hybrid, starting from the crystal as relaxed in r²SCAN", "program": "dft", "run_in": "DD-RSH-CAM with spin–orbit coupling", "in_general": "DD-RSH-CAM (Chen et al., 2018, Phys. Rev. Materials 2, 073803) has full exact exchange at short range, and at long range a share 1/ε∞, by r²SCAN. Elements beyond Ni bring spin–orbit coupling, except beside some lanthanides. Zero-point motion is omitted. On 37 semiconductors without O or Cu, at measured cells, its mean error was 0.16 eV, and plain HSE06's 0.22. Many oxides' gaps are 0.5 to 1 eV too wide. The DFT code gives the permittivity, the screening and the levels. Our own scripts fit the range, and find the band edges, taking levels between the k-mesh's points from a like hybrid of shorter range.", "caveats": ["Where a band edge is made of d levels whose shell isn't full, DD-RSH-CAM's gap can be far too wide: by 1 to 3 eV in the monoxides from MnO to NiO (Liu et al., 2020, J. Phys.: Condens. Matter 32, 015502). In our tests it is 0.7 eV too wide in TiO₂, whose shell is empty, and in LiCoO₂, whose cobalt has no moment, it is 6.5 eV where HSE06 gives 4.2."]}, "notes": ["The DFT code calculated the crystal as relaxed in r²SCAN, with no atom moved, and made its orbitals self-consistent in the dielectric-dependent hybrid DD-RSH-CAM. Here its share of exact exchange falls from 100% at short range to 27.7% at long range, and the rest is PBE's. The share is half way down when two electrons are 0.34 Å apart.", "Where a band edge is made of d levels whose shell isn't full, DD-RSH-CAM's gap can be far too wide: by 1 to 3 eV in the monoxides from MnO to NiO (Liu et al., 2020, J. Phys.: Condens. Matter 32, 015502). In our tests it is 0.7 eV too wide in TiO₂, whose shell is empty, and in LiCoO₂, whose cobalt has no moment, it is 6.5 eV where HSE06 gives 4.2."], "structure": {"origin_choice": 2, "cell": {"a": 5.241, "c": 11.345}, "sites": [["Ca", "4a", 0, 0.25, 0.125], ["W", "4b", 0, 0.25, 0.625], ["O", "16f", 0.1539, 0.0086, 0.7109]], "relaxed_in": "r²SCAN", "starting_structure": "a measured one from the Crystallography Open Database"}, "values": {"band_gap_by_DD-RSH-CAM_in_eV": 7.3, "excess_of_the_least_direct_gap_over_the_band_gap_by_DD-RSH-CAM_in_eV": 0, "electronic_permittivity_by_r²SCAN": 3.61, "inverse_range_of_the_screening_in_Å⁻¹": 1.42}, "notes_on_the_results": {"notes": ["The share at long range is the inverse of the electronic permittivity, which by perturbation theory in r²SCAN is 3.61, the mean of the principal values 3.59, 3.59 and 3.63.", "The inverse range, μ = 1.42 Å⁻¹, is fitted to the screening, as calculated at 654 wavevectors in the random-phase approximation on r²SCAN's bands.", "Band gap in DD-RSH-CAM, with spin–orbit coupling: 7.30 eV, direct, at Γ. Without the coupling the band gap is 7.33 eV."]}, "run_times": {"this_calculation": ["r²SCAN DFPT permittivity and Born charges with their ground state (12 atoms, 75 k-points): 33 s on 16 vCPUs (Intel Xeon).", "RPA@r²SCAN dielectric matrix at one q-point with its ground state (12 atoms, 9 k-points, 650 empty bands, 150 eV screening cutoff): 11 s on 16 vCPUs (Intel Xeon).", "DD-RSH-CAM single point (12 atoms, 32 k-points): 13 s on 16 vCPUs (Intel Xeon).", "DD-RSH-CAM's screened stand-in single point with band energies (12 atoms, 32 k-points, bands at 3 k-points): 22 s on 16 vCPUs (AMD EPYC).", "r²SCAN+SOC single point with band energies (12 atoms, 36 k-points, with a search for the band edges over many further k-points): 37 s on 16 vCPUs (Intel Xeon).", "DD-RSH-CAM+SOC single point (12 atoms, 32 k-points): 2.9 min on 16 vCPUs (Intel Xeon).", "Together these used 78 vCPU-minutes."]}}